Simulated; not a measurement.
{"formula": "Rb2S", "space_group": "Fm-3m", "property": "relaxed structure and ground state", "method": {"name": "vdW-DF3-opt2", "program": "VASP 6.6.1", "in_general": "The crystal is relaxed with density functional theory in VASP, a plane-wave PAW code, using vdW-DF3-opt2, a nonlocal van der Waals functional, with spin. DFT starts from a learned potential's guess (PET-MAD or PET-OMat) where that lies near the starting structure, and from the starting structure too where the guess goes far. A few collinear magnetic orders are tried wherever a moment survives, and the relaxation keeps the starting symmetry unless such an order lowers it. All this is at 0 K, for perfectly ordered crystals, without zero-point energy, spin–orbit coupling or a Hubbard U. VASP gives the energies, forces and stresses, and our own optimiser moves the atoms and the cell, with the stress corrected for the finite cutoff."}, "values": {"volume_Å3_per_atom": 37.9, "density_g_per_cm3": 2.96, "formation_energy_eV_per_atom": -1.098, "band_gap_eV": 1.78, "least_direct_gap_eV": 2.2, "magnetic_order": "none"}, "structure": {"cell": {"a": 7.69}, "sites": [["Rb", "8c", 0.25, 0.25, 0.25], ["S", "4a", 0, 0, 0]], "relaxed_in": "vdW-DF3-opt2", "starting_structure": "a measured one from the Crystallography Open Database", "before_relaxation": {"space_group": "Fm-3m", "cell": {"a": 7.65}, "sites": [["Rb", "8c", 0.25, 0.25, 0.25], ["S", "4a", 0, 0, 0]]}}, "measured": ["Measured at an unlisted temperature: a = 7.650 Å (Wyckoff, Crystal Structures, volume 1, 1963; COD 9009068). The relaxed volume is 1.6% larger."], "notes_on_the_results": {"notes": ["Relaxed Rb₂S: space group Fm-3m, 3 atoms in the primitive cell, 37.90 Å³ per atom, 2.96 g/cm³", "Neighbours: Rb has 4 S at 3.33 Å [RbS₄ tetrahedron]. S has 8 Rb at 3.33 Å [SRb₈ cube]. The shortest Rb–Rb distance is 3.85 Å.", "Formation energy: −1.098 eV per atom, from bcc Rb (space group Im-3m) and orthorhombic S₈ (space group Fddd).", "Magnetism: no moments survive from a start with parallel spins.", "Band gap (vdW-DF3-opt2): 1.78 eV, indirect, from X to Γ. The least direct gap is 2.20 eV, at Γ."]}, "run_times": {"this_calculation": ["VASP, vdW-DF3-opt2 single point (3 atoms, 4×4×4 k-mesh, spin-polarised, light settings): 23 s on 16 vCPUs (AMD EPYC).", "The learned potential PET-OMat, finite-difference Hessian to precondition DFT's relaxation, 2 runs (3 atoms): 7 to 8 s each on 4 vCPUs (Intel Xeon).", "VASP, vdW-DF3-opt2 relaxation, 2 runs (3 atoms, 3 steps): 37 s (6×6×6 k-mesh) and 50 s (4×4×4 k-mesh) on 16 vCPUs (AMD EPYC).", "VASP, vdW-DF3-opt2 single point with band energies (3 atoms, 5×5×5 k-mesh, bands at 34 k-points): 28 s on 16 vCPUs (AMD EPYC).", "Together these used 38 vCPU-minutes."]}}